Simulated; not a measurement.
{"material": "amorphous Ge₃₉Te₃₉Se₂₂", "family": "selector and phase-change alloys", "design": {"base": "Ge", "second": "Te", "second_percent": 39, "third": "Se", "third_percent": 22, "fourth": null, "fourth_percent": 0}, "nominal_atomic_percent": {"Ge": 39.0, "Se": 22.0, "Te": 39.0}, "method": "One cell of this glass, which learned potentials quenched from the melt and DFT then relaxed. One cell's values scatter about the glass's. The melts were cooled under a load, which was chosen to bring six trial glasses near their measured densities. So fast a quench leaves more disorder than a real glass has, and the composition may really crystallise or unmix. VASP then calculated the cells in r²SCAN+rVV10 at one k-point, without spin. A cell counts as relaxed if no force is over 0.15 eV/Å. A learned potential proposes how the ions follow a strain or a field, and directions in which it slides are pinned. That can leave one cell's modulus a fifth too high. The moduli are Voigt's averages, an upper bound. Neighbours are counted within 0.4 Å of the sum of their covalent radii but not across four-membered rings, and their means are over the atoms. The mean bond length averages each kind of bond's median. The formation energy is from the elements' crystals and molecules, whose runs had their own cutoff and k-meshes, with no correction. The electrons' responses are plain r²SCAN's. The spectrum is of independent electrons on a finer mesh, with the empty bands raised by HSE06's shift. Tauc's line is fitted where α is 100,000 to 400,000 per cm. The index is at 1550 nm, from that spectrum alone. The index leaves out the defects' absorption, below the Tauc gap or under 0.25 eV in r²SCAN. A nearly gapless cell's index can be a fifth from the others'.", "check_against_measurements": {"summary": "Against measurements on chalcogenide films and glasses, this method's mean error, and its root-mean-square error in a change, were: density 3% low and 4% (32 cases, and 1 with no value); Young's modulus 14% low and 20% (32 cases); index 7% high and 11% (18 cases); dielectric constant κ 4% high and 24% (8 cases, and 2 with no value); Tauc gap 22% low and 29% (27 cases). Over amorphous materials of all sorts, they were 1% high and 2% for 50 bond lengths, and 1% high and 13% for 53 coordination numbers. Between like materials the Tauc gap did no better than predicting no change. There were too few cases to judge dielectric constant κ. No formation energy or thermal conductivity was compared.", "properties": {"density": {"bar": "met", "least_change_taken_as_resolved": "10%"}, "Young's modulus": {"bar": "missed, with an error in a change of 20%, against a bar of 13% and 44% for predicting no change", "least_change_taken_as_resolved": "22%"}, "refractive index": {"bar": "missed, with an error in a change of 11%, against a bar of 3.5% and 22% for predicting no change", "least_change_taken_as_resolved": "13%"}, "mean bond length": {"bar": "missed, with an error in a change of 2.7% among films, against a bar of 2% and 22% for predicting no change", "least_change_taken_as_resolved": "4%"}, "mean coordination number": {"bar": "missed, with an error in a change of 13% (15% among films), against a bar of 10% and 69% for predicting no change", "least_change_taken_as_resolved": "17%"}}, "failed": {"Tauc gap, between like materials": "an error in a change of 29%, against a bar of 9% and 24% for predicting no change"}}, "atoms_in_the_cell": {"Ge": 39, "Se": 22, "Te": 39}, "density_g_per_cm3": 5.101, "youngs_modulus_gpa": 26.034, "mean_coordination": 2.74, "mean_bond_length_angstrom": 2.571, "formation_energy_ev_per_atom": -0.027, "static_dielectric_constant": 20.478, "refractive_index": 3.796, "tauc_gap_ev": 0.716, "bulk_modulus_gpa": 19.131, "shear_modulus_gpa": 10.224, "electronic_dielectric_constant": 12.401, "hse06_gap_between_levels_at_gamma_ev": 0.897, "failures": [], "structure_from_the_learned_potential": {"cubic_cell_side_angstrom": 14.544, "positions_angstrom": {"Ge": [[10.148, 9.484, 12.003], [5.758, 0.345, 12.377], [3.726, 3.245, 10.933], [12.211, 4.608, 5.85], [9.682, 5.1, 8.09], [2.321, 8.785, 4.096], [2.456, 14.243, 6.539], [2.901, 4.151, 14.53], [0.984, 10.356, 6.877], [4.348, 12.468, 0.598], [11.652, 7.671, 6.999], [0.54, 12.703, 0.644], [4.754, 6.531, 6.702], [6.665, 10.143, 2.442], [7.41, 2.689, 4.588], [12.089, 14.291, 12.626], [5.786, 13.605, 4.191], [11.521, 1.764, 11.18], [10.631, 5.475, 12.208], [8.972, 7.769, 0.444], [9.13, 2.357, 10.763], [1.898, 7.885, 14.445], [8.277, 13.762, 8.2], [7.661, 7.973, 6.827], [5.641, 6.331, 0.379], [2.522, 6.914, 11.619], [12.495, 0.235, 1.975], [4.511, 10.63, 8.428], [10.257, 11.118, 6.897], [11.358, 10.638, 13.831], [2.652, 3.257, 7.91], [12.118, 13.291, 8.71], [0.342, 0.474, 10.574], [1.412, 12.897, 4.554], [9.25, 12.296, 3.591], [9.851, 10.925, 9.976], [13.23, 10.558, 4.348], [10.586, 3.169, 2.957], [14.245, 3.24, 2.903]], "Se": [[13.395, 12.879, 11.204], [0.708, 6.324, 13.089], [3.21, 8.916, 12.726], [13.881, 12.027, 6.339], [4.65, 10.158, 1.181], [1.456, 1.855, 6.41], [10.392, 1.244, 1.546], [4.51, 7.802, 4.714], [8.235, 10.727, 8.188], [3.621, 1.497, 12.555], [9.876, 13.359, 10.157], [2.856, 5.143, 6.474], [13.723, 1.045, 3.792], [2.828, 10.967, 5.437], [8.948, 4.791, 10.592], [10.824, 6.318, 5.067], [9.486, 7.543, 8.466], [8.463, 4.137, 2.85], [4.739, 2.594, 8.853], [8.38, 11.331, 1.406], [6.313, 13.458, 14.218], [11.795, 10.45, 8.666]], "Te": [[10.516, 13.613, 6.328], [7.81, 8.867, 12.907], [1.886, 10.144, 9.383], [1.858, 2.453, 1.799], [7.303, 7.545, 2.517], [10.599, 9.695, 4.807], [10.831, 2.457, 5.468], [2.02, 13.502, 9.045], [4.751, 5.478, 11.839], [0.099, 4.734, 4.967], [0.349, 8.051, 5.928], [5.488, 3.609, 0.911], [3.646, 13.876, 2.724], [12.514, 5.23, 8.347], [8.322, 1.925, 8.402], [1.28, 3.728, 10.108], [2.509, 12.619, 13.364], [5.564, 11.151, 10.889], [7.002, 5.317, 6.507], [11.993, 12.302, 2.513], [4.972, 3.272, 3.624], [9.275, 5.228, 14.435], [7.83, 1.854, 12.951], [5.493, 8.075, 8.721], [3.201, 6.409, 1.613], [12.848, 1.466, 8.955], [13.96, 0.613, 14.315], [5.884, 13.747, 10.015], [5.107, 0.1, 6.466], [12.37, 4.52, 1.655], [14.022, 10.828, 13.453], [1.562, 7.294, 9.249], [11.854, 7.608, 11.402], [7.783, 0.248, 3.072], [0.45, 9.518, 1.315], [10.154, 12.999, 13.844], [12.612, 3.786, 12.354], [11.297, 8.738, 1.095], [6.494, 11.148, 4.857]]}}, "structure_relaxed_by_dft": {"cubic_cell_side_angstrom": 14.593, "positions_angstrom": {"Ge": [[10.321, 9.954, 12.389], [5.763, 0.4, 12.479], [3.756, 3.178, 10.984], [12.483, 4.566, 5.827], [9.923, 5.154, 7.957], [2.542, 8.868, 4.074], [2.399, 14.228, 6.572], [2.971, 4.124, 14.56], [0.991, 10.31, 6.883], [4.334, 12.587, 0.602], [11.882, 7.744, 6.984], [0.491, 12.793, 0.621], [4.843, 6.544, 6.86], [6.688, 10.133, 2.338], [7.423, 3.18, 4.731], [11.945, 14.389, 12.568], [5.771, 13.567, 4.286], [11.553, 1.824, 11.141], [10.643, 5.629, 12.152], [9.124, 7.725, 0.546], [9.153, 2.419, 10.653], [1.915, 7.897, 14.465], [8.457, 13.889, 7.93], [7.801, 8.11, 6.999], [5.632, 6.424, 0.334], [2.561, 6.891, 11.614], [12.343, 0.202, 1.791], [4.567, 10.671, 8.552], [10.309, 11.085, 6.945], [11.208, 10.839, 0.164], [2.706, 3.24, 7.931], [12.169, 13.195, 8.793], [0.229, 0.351, 10.658], [1.379, 12.853, 4.561], [9.064, 12.328, 3.705], [9.537, 10.999, 10.107], [13.342, 10.267, 4.292], [10.622, 3.181, 2.954], [14.316, 3.066, 2.758]], "Se": [[13.282, 12.865, 11.251], [0.745, 6.325, 13.096], [3.257, 8.89, 12.74], [13.851, 11.846, 6.278], [4.676, 10.246, 1.077], [1.559, 1.858, 6.361], [10.252, 1.293, 1.496], [4.624, 7.785, 4.839], [8.141, 10.754, 7.944], [3.576, 1.468, 12.646], [9.88, 13.498, 9.982], [2.923, 5.175, 6.541], [13.68, 0.893, 3.618], [2.893, 11.014, 5.555], [9.07, 4.859, 10.433], [11.138, 6.337, 5.075], [9.715, 7.577, 8.502], [8.589, 4.37, 2.884], [4.753, 2.497, 8.905], [8.43, 11.374, 1.416], [6.319, 13.649, 14.389], [11.627, 10.454, 8.868]], "Te": [[10.679, 13.566, 6.272], [7.992, 9.008, 13.153], [1.797, 10.188, 9.431], [1.867, 2.267, 1.632], [7.27, 7.536, 2.493], [10.687, 9.615, 4.857], [10.924, 2.508, 5.471], [2.032, 13.541, 9.116], [4.78, 5.427, 11.833], [0.276, 4.602, 4.763], [0.378, 8.066, 5.731], [5.571, 3.693, 0.959], [3.602, 13.867, 2.814], [12.728, 5.204, 8.332], [8.346, 1.96, 8.281], [1.33, 3.674, 10.138], [2.493, 12.727, 13.436], [5.693, 11.151, 10.973], [7.037, 5.206, 6.802], [11.881, 12.338, 2.54], [4.954, 3.658, 3.657], [9.249, 5.225, 14.33], [7.439, 2.402, 12.682], [5.602, 8.113, 8.872], [3.186, 6.427, 1.633], [12.903, 1.38, 8.935], [13.852, 0.585, 14.237], [6.102, 13.781, 10.202], [5.06, 14.429, 6.614], [12.459, 4.473, 1.615], [13.833, 10.863, 13.711], [1.575, 7.32, 9.265], [11.811, 7.838, 11.589], [7.789, 0.224, 3.323], [0.441, 9.493, 1.312], [9.938, 13.367, 13.698], [12.618, 3.929, 12.222], [11.457, 8.304, 1.42], [6.471, 11.039, 4.803]]}}, "run_times": ["melt and quench on a learned NEP in LAMMPS, and an anneal on PET-MAD-S 1.6, 6 runs (100 atoms): 1,203 to 1,620 s each on 4 vCPUs (AMD EPYC).", "r²SCAN+rVV10 relaxation in VASP, 6 runs (100 atoms): 661 to 1,460 s each on 16 vCPUs (AMD EPYC, Intel Xeon).", "r²SCAN response to a field in VASP, 3 runs (100 atoms): 2,056 to 4,207 s each on 16 vCPUs (AMD EPYC, Intel Xeon).", "r²SCAN+rVV10 force constants in VASP, 3 runs (100 atoms): 515 to 984 s each on 16 vCPUs (AMD EPYC).", "r²SCAN+rVV10 elastic constants in VASP, 6 runs (100 atoms): 791 to 1,247 s each on 16 vCPUs (AMD EPYC, Intel Xeon).", "HSE06 levels in VASP, 4 runs (100 atoms): 132 to 289 s each on 16 vCPUs (AMD EPYC).", "r²SCAN optical spectrum in VASP, 4 runs (100 atoms): 462 to 930 s each on 16 vCPUs (AMD EPYC, Intel Xeon).", "r²SCAN response to a field in VASP, with no result: 65 s on 16 vCPUs (Intel Xeon)."]}